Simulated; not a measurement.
{"formula": "C10H9I3N2", "space_group": "P-1", "property": "refractive index and optical absorption", "method": {"name": "r²SCAN+rVV10 by independent particles, moved to HSE06's gap, without excitons, local fields, phonons or spin–orbit coupling", "program": "dft", "known_error": "In our tests on three crystals of molecules or rare-gas atoms the refractive index was 6 to 9% too high, partly because their relaxed cells are denser than the measured ones."}, "notes": ["Local fields, which are strong in a molecule or a molecular ion, would lower the index most along its bonds, and can halve the birefringence. If p, d or f levels of I form a band edge, spin–orbit coupling mixes them, which can brighten a weak or forbidden transition, though not one that parity forbids, and can shrink the spread between polarisations.", "The onsets rest on HSE06's gap, which is too narrow in such crystals, and leave out excitons, which lower a real edge and so take back much of that error, or reverse it. In our two tests, that gap lay 0.3 and 0.4 eV above the measured edge of absorption.", "Coordinates of k are in the reciprocal axes of the conventional cell.", "The remaining notes are on the crystal's structure and ground state.", "With spin–orbit coupling a gap in r²SCAN+rVV10 is usually too narrow, so it needn't be nearer the real one than the gap without."], "caution": "Some of these results are doubtful; see the notes after them.", "values": {"refractive_index_at_long_wavelengths": 2.27, "electronic_permittivity": 5.15, "refractive_index_at_589_nm": 2.94, "refractive_index_at_589_nm_by_polarisation": {"at 22° from a": 1.76, "at 39° from c": 2.07, "at 4° from b": 4.3}, "birefringence_at_long_wavelengths": 1.266, "birefringence_at_589_nm": 2.54, "abbe_number": null, "onset_of_direct_absorption_at_1_per_μm_eV": 2.3, "onset_above_band_gap_eV": 0.16, "onset_of_direct_absorption_at_10_per_μm_eV": 2.39, "direct_absorption_at_589_nm_per_μm": 0, "efficiency_of_an_ideal_solar_cell_0.5_μm_thick_by_direct_absorption_percent": 16.1}, "structure": {"cell": {"a": 8.76, "b": 9.647, "c": 9.451, "alpha": 109.05, "beta": 101.63, "gamma": 110.85}, "sites": [["C", "2i", 0.1102, 0.1734, 0.3776], ["C", "2i", 0.118, 0.0349, 0.3825], ["C", "2i", 0.1665, 0.4867, 0.3533], ["C", "2i", 0.172, 0.6335, 0.3585], ["C", "2i", 0.2299, 0.4792, 0.4971], ["C", "2i", 0.2357, 0.3289, 0.4974], ["C", "2i", 0.29, 0.619, 0.6408], ["C", "2i", 0.2872, 0.7595, 0.6349], ["C", "2i", 0.3688, 0.1957, 0.6163], ["C", "2i", 0.3674, 0.3385, 0.6178], ["H", "2i", 0.006, 0.1592, 0.2815], ["H", "2i", 0.0245, 0.9109, 0.2939], ["H", "2i", 0.1184, 0.3827, 0.2379], ["H", "2i", 0.1283, 0.6446, 0.2487], ["H", "2i", 0.2437, 0.9345, 0.5006], ["H", "2i", 0.3355, 0.6191, 0.7562], ["H", "2i", 0.3325, 0.8697, 0.7446], ["H", "2i", 0.4662, 0.1953, 0.7074], ["H", "2i", 0.4688, 0.4557, 0.7124], ["N", "2i", 0.2316, 0.7675, 0.4965], ["N", "2i", 0.2449, 0.0489, 0.5008], ["I", "2i", 0.2383, 0.4478, 0.9671], ["I", "2i", 0.2633, 0.1693, 0.0182], ["I", "2i", 0.2691, 0.8804, 0.061]], "relaxed_in": "r²SCAN+rVV10", "starting_structure": "a measured one from the Crystallography Open Database"}, "ground_state": {"method": "r²SCAN+rVV10", "program": "dft", "energy_above_hull_meV_per_atom": 220, "magnetic_order": "none"}, "notes_on_the_results": {"notes": ["Every transition is moved up by 0.52 eV, which makes the least direct gap 2.15 eV, as in HSE06. That is also its band gap.", "The transition across r²SCAN+rVV10's least direct gap, at the zone-boundary point k = (0.5, −0.5, 0.5), is weak: its Kane energy 2|p|²/m is 0.05 eV, as a mean over polarisations. The first transition at that point whose mean Kane energy is 1 eV or more lies 0.28 eV higher.", "Some polarisation reaches 1 per μm at 2.29 eV, and at 2.57 eV all of them do, a spread of 0.28 eV. The first polarisation lies at 14° from b and the last nearly perpendicular to the bc plane, 77° apart.", "Up to 9 eV, the mean ε₂, smoothed by 0.1 eV, has 5 peaks, of which the lowest in energy and the most prominent are 13 at 2.5 eV, 4.9 at 4.6 eV, 2.8 at 6.3 eV and 4.0 at 7.9 eV.", "The mean index doesn't rise from 656 nm to 486, where it is 2.68 and 2.36, so it has no Abbe number.", "Sunlight (AM1.5G) offers 11.5 mA/cm² above the band gap of 2.15 eV, of which a film 500 nm thick on a mirror, with no reflection at its front, absorbs 9.5. With only the radiative loss of a perfect absorber with that gap, a film's efficiency would be 16.1%.", "Spin–orbit coupling, which is left out, narrows the least direct gap by 0.15 eV, and may move the onsets by as much. The absorption at 589 nm could then be much stronger.", "The remaining notes are on the crystal's structure and ground state.", "In our tests on crystals of molecules, so narrow a gap in r²SCAN+rVV10 was typically 25 to 40% narrower than HSE06's, which may itself be too narrow."]}, "run_times": {"this_property": ["HSE06 single point with band energies, 2 runs (48 atoms, 18 k-points): 31 s (bands at 1 k-point) and 48 s (bands at 9 k-points) on 32 vCPUs (Intel Xeon).", "r²SCAN+rVV10 single point with independent-particle optics (48 atoms, 36 k-points, 251 bands, k·p interpolation between the k-points): 1.7 min on 16 vCPUs (Intel Xeon).", "r²SCAN+rVV10 single point with independent-particle optics (48 atoms, 36 k-points, 1 k-point for the optics, 68 empty bands): 41 s on 16 vCPUs (Intel Xeon).", "Together these used 80 vCPU-minutes."]}}